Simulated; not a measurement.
{"material": "Ir(001) on In₂O₃(11−20) (corundum structure)", "family": "metal films on oxides and halides", "design": {"metal": "Ir(001)", "substrate": "rh-In2O3(11-20)"}, "interface": "Ir(001) on In₂O₃(11−20) (corundum structure)", "metal_structure": "fcc", "model": "A clean film on a clean face, at 0 K. It is strained to a common cell with at least six of its atoms to a layer, and never to a smaller one or a multiple of that, even where the two lattices match, so it usually meets the face at many different sites. The work of adhesion is the work to part them, or twice the metal's surface energy if that is less. The contact angle follows from it by the Young–Dupré equation.", "method": "r²SCAN+rVV10 with PAW at 450 eV, in the DFT code. The learned potential PET-MAD searched for the face's reconstruction and the film's placing, and DFT relaxed the lowest that it found, with the ceramic's lower half held and the film's outer layers rigid. There is no dipole correction. Each material's crystal and surface energy, and an insulator's band edges, were calculated once beforehand, and aren't among this design's timed runs.", "check_against_measurements": {"summary": "The work of adhesion was compared with published wetting, mostly read at second hand (Harding 1970, Ogino 1973, Li 1992, Gladkikh 2015, and others). Nearly all is of liquid drops, whose works were divided by 0.78, the median ratio of the liquids' measured tensions to the calculated surface energies. On 46 pairs, changes were 0.73 J/m² off, against 0.84 for predicting none, but changes of substrate alone were no better than predicting none, and Fe, Co and Ni on silica came out about 1 J/m² too low. So the least change is supported only for a change of metal. A single contact angle, fitted to all pairs, does better, at 0.60. Pairs that reacted in the laboratory were left out, though some are allowed here, such as Ti on MgO. The angle was not scored, and the height and the barrier are unchecked. Three pairs that were found later, on Y₂O₃ and BaTiO₃, were missed by 0.4 to 0.6 J/m², and leave those figures nearly as they are. Only 16 of the listed crystals were compared, so the rest are unchecked, as are films of Sb, Bi and compounds.", "properties": {"work of adhesion": {"bar": "missed, with an error in a change of 0.73 J/m² where at most 0.45 was allowed, and 73% of signs right where 80% were needed", "least_change_taken_as_resolved": "0.8 J/m²"}}, "failed": {"a work of adhesion's change between two substrates": "an error in a change of 0.68 J/m², against a bar of 0.45 and 0.60 for predicting no change"}}, "warnings": ["A barrier below about 1 eV may be no barrier at all, since r²SCAN's Fermi level stops near its own conduction edge, which lies up to 0.8 eV below HSE06's."], "caution": "Some of these results are doubtful; see the notes after them.", "work_of_adhesion_J_per_m2": 2.2, "work_to_part_J_per_m2": 2.2, "work_to_part_before_sides_relax_J_per_m2": 3.23, "work_to_part_by_PET_MAD_J_per_m2": 1.44, "given_back_as_sides_relax_J_per_m2": {"film": 0.06, "ceramic": 0.97}, "contact_angle_degrees": 112, "metal_surface_energy_J_per_m2": 3.55, "ceramic_surface_energy_mean_of_both_faces_J_per_m2": 1.7, "first_layer_above_highest_ceramic_atom_angstrom": 1.92, "first_layer_to_nearest_ceramic_atom": {"Ir–O": {"least_angstrom": 1.96, "mean_angstrom": 2.63, "film_atoms": 13, "film_atoms_near_the_least": 6, "near_means_within_angstrom": 0.35}, "Ir–In": {"least_angstrom": 2.73, "mean_angstrom": 3.09, "film_atoms": 13, "film_atoms_near_the_least": 6, "near_means_within_angstrom": 0.35}}, "in_the_top_angstrom_of_a_cell_of_the_bare_face": "3 O and 4 In", "area_angstrom2": 92.0, "film_principal_strains": [0.0096, -0.047], "angle_as_laid_between_film_shortest_in_plane_bond_and_face_shortest_repeat_degrees": 28.0, "k_mesh": [5, 2, 1], "electron_barrier_with_HSE06_edges_eV": -0.03, "ceramic_HSE06_gap_on_its_mesh_eV": 2.8, "barrier_range_over_the_middle_atoms_eV": 0.84, "barrier_definition": "The bulk's HSE06 conduction edge, lined up on the electrostatic potential at the slab's middle atoms, less the slab's r²SCAN+rVV10 Fermi level. The range is the span of those atoms' line-ups. That span is between single sites of a thin, relaxed slab, and isn't the mean's error. In 173 test designs the innermost atoms alone moved the mean by at most about 0.25 eV.", "bulk_HSE06_and_r2SCAN_edges_seconds_on_16_CPUs": 55, "structure_relaxed_by_PET_MAD": {"cell_angstrom": [[0.397, 5.765, 0.0], [-15.951, 0.0, 0.0], [0.0, 0.0, 26.033]], "elements": ["O", "O", "O", "O", "O", "O", "In", "In", "In", "In", "In", "In", "In", "In", "O", "O", "O", "O", "O", "O", "O", "O", "O", "O", "O", "O", "In", "In", "In", "In", "In", "In", "In", "In", "O", "O", "O", "O", "O", "O", "O", "O", "O", "O", "O", "O", "In", "In", "In", "In", "In", "In", "In", "In", "O", "O", "O", "O", "O", "O", "Ir", "Ir", "Ir", "Ir", "Ir", "Ir", "Ir", "Ir", "Ir", "Ir", "Ir", "Ir", "Ir", "Ir", "Ir", "Ir", "Ir", "Ir", "Ir", "Ir", "Ir", "Ir", "Ir", "Ir", "Ir", "Ir", "Ir", "Ir", "Ir", "Ir", "Ir", "Ir", "Ir", "Ir", "Ir", "Ir", "Ir", "Ir", "Ir", "Ir", "Ir", "Ir", "Ir", "Ir", "Ir", "Ir", "Ir", "Ir", "Ir", "Ir", "Ir", "Ir"], "positions_angstrom": [[-2.66, 5.707, 5.5], [-10.635, 5.707, 5.5], [-4.689, 2.638, 5.596], [-12.664, 2.638, 5.596], [-7.332, 3.884, 5.654], [-15.307, 3.884, 5.654], [-2.963, 1.767, 6.477], [-10.938, 1.767, 6.477], [-0.889, 4.919, 6.415], [-8.864, 4.919, 6.415], [-4.387, 4.58, 6.22], [-12.362, 4.58, 6.22], [-6.691, 2.103, 6.447], [-14.667, 2.103, 6.447], [-2.661, 3.71, 7.247], [-10.637, 3.71, 7.247], [-0.776, 1.328, 6.888], [-8.752, 1.328, 6.888], [-5.852, 0.238, 7.271], [-13.828, 0.238, 7.271], [-5.773, 2.942, 8.182], [-13.748, 2.942, 8.182], [-0.498, 4.892, 8.562], [-8.474, 4.892, 8.562], [-3.111, 0.86, 8.458], [-11.086, 0.86, 8.458], [-6.526, 4.527, 9.194], [-14.502, 4.527, 9.194], [-5.04, 1.238, 9.194], [-13.016, 1.238, 9.194], [-1.052, 1.238, 9.194], [-9.028, 1.238, 9.194], [-2.538, 4.527, 9.194], [-10.514, 4.527, 9.194], [-7.095, 0.979, 9.954], [-15.054, 0.836, 9.95], [-4.459, 4.901, 10.004], [-12.465, 4.915, 9.929], [-1.833, 2.775, 10.373], [-9.755, 2.912, 10.367], [-1.559, 5.538, 10.87], [-9.614, 5.842, 10.898], [-4.862, 2.04, 11.148], [-12.625, 2.014, 11.194], [-6.781, 4.499, 11.394], [-14.913, 3.651, 11.194], [-2.894, 1.314, 11.798], [-10.703, 1.634, 12.157], [-0.895, 3.94, 12.146], [-8.803, 4.278, 12.017], [-4.793, 3.977, 12.011], [-12.827, 4.054, 11.809], [-6.728, 1.05, 12.078], [-14.687, 1.6, 11.909], [-2.92, 3.102, 12.841], [-10.941, 3.861, 12.717], [-0.675, 1.531, 12.707], [-8.591, 2.283, 12.713], [-4.309, 0.016, 12.778], [-13.864, -0.058, 12.816], [-16.043, 6.882, 14.677], [-18.38, 8.238, 14.774], [-9.902, 6.394, 14.733], [-12.229, 7.726, 14.774], [-14.519, 9.015, 14.733], [-17.252, 4.596, 14.778], [-3.737, 5.908, 14.737], [-6.07, 7.226, 14.763], [-8.378, 8.518, 14.719], [-11.184, 4.133, 14.726], [-13.609, 5.5, 14.775], [-4.816, 9.483, 14.8], [-7.543, 5.064, 14.692], [-15.46, 5.083, 16.645], [-17.844, 6.41, 16.627], [-9.346, 4.57, 16.622], [-11.709, 5.914, 16.648], [-14.082, 7.27, 16.664], [-16.433, 8.595, 16.682], [-3.258, 4.192, 16.678], [-5.623, 5.489, 16.688], [-7.993, 6.796, 16.669], [-10.341, 8.144, 16.664], [-12.696, 9.493, 16.66], [-4.221, 7.696, 16.67], [-6.623, 9.036, 16.675], [-15.954, 6.822, 18.616], [-18.316, 8.152, 18.616], [-9.85, 6.378, 18.616], [-12.212, 7.708, 18.616], [-14.574, 9.039, 18.616], [-17.334, 4.604, 18.616], [-3.745, 5.935, 18.616], [-6.108, 7.265, 18.616], [-8.47, 8.595, 18.616], [-11.23, 4.161, 18.616], [-13.592, 5.491, 18.616], [-4.728, 9.482, 18.616], [-7.487, 5.048, 18.616], [-15.463, 5.048, 20.533], [-17.825, 6.378, 20.533], [-9.358, 4.604, 20.533], [-11.721, 5.935, 20.533], [-14.083, 7.265, 20.533], [-16.445, 8.595, 20.533], [-3.254, 4.161, 20.533], [-5.616, 5.491, 20.533], [-7.979, 6.822, 20.533], [-10.341, 8.152, 20.533], [-12.703, 9.482, 20.533], [-4.237, 7.708, 20.533], [-6.599, 9.039, 20.533]]}, "structure_relaxed_by_DFT": {"cell_angstrom": [[0.397, 5.765, 0.0], [-15.951, 0.0, 0.0], [0.0, 0.0, 26.033]], "elements": ["O", "O", "O", "O", "O", "O", "In", "In", "In", "In", "In", "In", "In", "In", "O", "O", "O", "O", "O", "O", "O", "O", "O", "O", "O", "O", "In", "In", "In", "In", "In", "In", "In", "In", "O", "O", "O", "O", "O", "O", "O", "O", "O", "O", "O", "O", "In", "In", "In", "In", "In", "In", "In", "In", "O", "O", "O", "O", "O", "O", "Ir", "Ir", "Ir", "Ir", "Ir", "Ir", "Ir", "Ir", "Ir", "Ir", "Ir", "Ir", "Ir", "Ir", "Ir", "Ir", "Ir", "Ir", "Ir", "Ir", "Ir", "Ir", "Ir", "Ir", "Ir", "Ir", "Ir", "Ir", "Ir", "Ir", "Ir", "Ir", "Ir", "Ir", "Ir", "Ir", "Ir", "Ir", "Ir", "Ir", "Ir", "Ir", "Ir", "Ir", "Ir", "Ir", "Ir", "Ir", "Ir", "Ir", "Ir", "Ir"], "positions_angstrom": [[-2.66, 5.707, 5.5], [-10.635, 5.707, 5.5], [-4.689, 2.638, 5.596], [-12.664, 2.638, 5.596], [-7.332, 3.884, 5.654], [-15.307, 3.884, 5.654], [-2.963, 1.767, 6.477], [-10.938, 1.767, 6.477], [-0.889, 4.919, 6.415], [-8.864, 4.919, 6.415], [-4.387, 4.58, 6.22], [-12.362, 4.58, 6.22], [-6.691, 2.103, 6.447], [-14.667, 2.103, 6.447], [-2.661, 3.71, 7.247], [-10.637, 3.71, 7.247], [-0.776, 1.328, 6.888], [-8.752, 1.328, 6.888], [-5.852, 0.238, 7.271], [-13.828, 0.238, 7.271], [-5.773, 2.942, 8.182], [-13.748, 2.942, 8.182], [-0.498, 4.892, 8.562], [-8.474, 4.892, 8.562], [-3.111, 0.86, 8.458], [-11.086, 0.86, 8.458], [-6.526, 4.527, 9.194], [-14.502, 4.527, 9.194], [-5.04, 1.238, 9.194], [-13.016, 1.238, 9.194], [-1.052, 1.238, 9.194], [-9.028, 1.238, 9.194], [-2.538, 4.527, 9.194], [-10.514, 4.527, 9.194], [-7.092, 0.989, 9.93], [-15.054, 0.838, 9.924], [-4.46, 4.896, 9.981], [-12.466, 4.916, 9.909], [-1.834, 2.779, 10.344], [-9.77, 2.904, 10.326], [-1.546, 5.54, 10.849], [-9.61, 5.838, 10.886], [-4.872, 2.029, 11.152], [-12.624, 2.003, 11.184], [-6.778, 4.515, 11.372], [-14.912, 3.644, 11.17], [-2.879, 1.312, 11.787], [-10.677, 1.654, 12.123], [-0.881, 3.961, 12.136], [-8.786, 4.323, 12.066], [-4.807, 3.968, 12.018], [-12.822, 4.043, 11.791], [-6.758, 1.052, 12.068], [-14.691, 1.605, 11.887], [-2.897, 3.111, 12.79], [-10.934, 3.873, 12.677], [-0.68, 1.513, 12.671], [-8.582, 2.286, 12.624], [-4.262, -0.005, 12.734], [-13.923, -0.083, 12.771], [-16.029, 6.884, 14.65], [-18.383, 8.256, 14.728], [-9.898, 6.406, 14.708], [-12.231, 7.741, 14.745], [-14.548, 9.038, 14.731], [-17.275, 4.623, 14.761], [-3.753, 5.922, 14.691], [-6.07, 7.253, 14.746], [-8.38, 8.527, 14.661], [-11.204, 4.155, 14.689], [-13.606, 5.508, 14.723], [-4.795, 9.499, 14.786], [-7.534, 5.073, 14.661], [-15.463, 5.092, 16.591], [-17.844, 6.422, 16.581], [-9.353, 4.592, 16.563], [-11.72, 5.933, 16.588], [-14.09, 7.284, 16.613], [-16.441, 8.611, 16.611], [-3.269, 4.197, 16.632], [-5.633, 5.502, 16.63], [-7.996, 6.814, 16.61], [-10.342, 8.158, 16.599], [-12.698, 9.499, 16.61], [-4.228, 7.706, 16.608], [-6.633, 9.05, 16.614], [-15.961, 6.834, 18.576], [-18.324, 8.165, 18.576], [-9.857, 6.391, 18.576], [-12.219, 7.721, 18.576], [-14.581, 9.052, 18.576], [-17.341, 4.617, 18.576], [-3.752, 5.948, 18.576], [-6.115, 7.278, 18.576], [-8.477, 8.608, 18.576], [-11.237, 4.174, 18.576], [-13.599, 5.504, 18.576], [-4.735, 9.495, 18.576], [-7.494, 5.061, 18.576], [-15.47, 5.061, 20.493], [-17.832, 6.391, 20.493], [-9.366, 4.617, 20.493], [-11.728, 5.948, 20.493], [-14.09, 7.278, 20.493], [-16.452, 8.608, 20.493], [-3.261, 4.174, 20.493], [-5.623, 5.504, 20.493], [-7.986, 6.834, 20.493], [-10.348, 8.165, 20.493], [-12.71, 9.495, 20.493], [-4.244, 7.721, 20.493], [-6.606, 9.052, 20.493]]}, "notes_on_the_results": {"known_limit": "The size of a negative barrier is unsure. Such a value says only that this method finds no barrier, with r²SCAN+rVV10's Fermi level above even HSE06's bulk conduction edge. Electrons can then enter the ceramic and bend its bands over 1 to 3 nm, so the value depends on the depth at which it's read, which here is the middle of a thin slab. On TiO₂ and titanates, and less so on NaTaO₃ and WO₃, a negative value may come more from the line-up than from bending, as it depends on which atoms place the edge. Which atoms place the edge correctly wasn't established."}, "run_times": ["search of a film's placings with PET-MAD (112 atoms): 172 s on 16 vCPUs (AMD EPYC).", "r²SCAN+rVV10 relaxation of a slab, 5 runs (52 to 112 atoms): 37 to 654 s each on 16 vCPUs (AMD EPYC).", "r²SCAN+rVV10 levels of a slab (112 atoms): 166 s on 16 vCPUs (AMD EPYC)."]}